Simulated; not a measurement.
{"formula": "ZnIn2Se4", "space_group": "I-42m", "property": "Bader charges", "method": {"name": "r²SCAN+rVV10, with Bader's analysis of the density", "program": "our DFT code", "known_error": "In our tests on over 100 crystals, our DFT code's and VASP's mean charges of an element differed by 0.01 e in the median, and by about 0.3 e at most, in perchlorates, where our DFT code's match a calculation with all the electrons."}, "notes": ["A Bader charge is not an oxidation state: in a salt it's usually smaller, and in an alloy it also counts how the atoms share the space.", "Our own script averages the atoms' charges, and gives any maximum of the density on a bond between two like atoms of a non-metal or metalloid to those atoms.", "The remaining notes are on the crystal's structure and ground state.", "The gap in r²SCAN+rVV10 is typically 20 to 30% too narrow, by our tests."], "values": {"mean_charges_e": {"Zn": 0.8, "In": 1.13, "Se": -0.76}, "mean_basin_volumes_Å3": {"Zn": 14.9, "In": 20.8, "Se": 33.0}}, "structure": {"cell": {"a": 5.763, "c": 11.343}, "sites": [["Zn", "2a", 0, 0, 0], ["In", "4d", 0, 0.5, 0.25], ["Se", "8i", 0.238, 0.238, 0.3918]], "relaxed_in": "r²SCAN+rVV10", "starting_structure": "a calculated one from the Alexandria database"}, "ground_state": {"method": "r²SCAN+rVV10", "program": "our DFT code", "energy_above_hull_meV_per_atom": 0, "magnetic_order": "none"}, "run_times": {"this_property": ["Our DFT code, r²SCAN+rVV10 single point with Bader charges (7 atoms, 200 k-points): 25 s on 4 vCPUs (AMD EPYC)."]}}